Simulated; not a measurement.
{"formula": "Y2Ir5SnSi2", "space_group": "P4/mbm", "property": "orbital make-up of the electronic states", "method": {"name": "r²SCAN, with Löwdin's projections of the states", "program": "our DFT code", "known_error": "In our tests on 61 crystals, our DFT code and VASP agreed within 0.05 eV on a centre and 1 point on a share nine times in ten, but another choice of orbitals often changes a share by 10 to 60% of itself, and typically moves a centre by 0.1 eV, or by 0.3 for an early metal's d and 0.7 for a metal's p."}, "notes": ["Our DFT code projects the states on free atoms' orbitals, made orthogonal by Löwdin's method, and our own script averages over energy, so counts and shares are approximate.", "A shell's centre is the mean energy of the middle 80% of its filled states, over all its element's atoms, and its marks are the means around their 10% and 90% points. Its count includes its share of the bonds, so a formally empty shell has one too.", "Energies are from the Fermi level, and states are counted down to −12 eV, or −17 for Y 4d, Sn 5s, Sn 5p and Si 3p. A shell may have gaps between its marks, so its centre is a mean and needn't be a level. Weight in a distant band can pull a mark far out, and the centre too.", "Densities of states are of both spins, and are converged to about 5%, except beside narrow peaks and in dips. Those at the Fermi level are averaged over about 0.1 eV, so beside a steep edge they take in its tail.", "The rest of the states lies in shells that aren't named, such as most elements' outer s, or in no orbital, as between the atoms. Most metals' empty p shells aren't projected on, so their neighbours' counts and shares take in part of that weight.", "The d shell of Y is wide enough to take in part of the neighbours' states, so its weight in the filled states and at the Fermi level can be too high.", "These states are calculated without spin–orbit coupling, which would split Ir 5d and Sn 5p."], "structure": {"cell": {"a": 9.685, "c": 3.572}, "sites": [["Y", "4g", 0.1763, 0.6763, 0], ["Ir", "2c", 0, 0.5, 0.5], ["Ir", "8j", 0.069, 0.2169, 0.5], ["Sn", "2a", 0, 0, 0], ["Si", "4g", 0.3785, 0.8785, 0]], "relaxed_in": "r²SCAN", "starting_structure": "a calculated one from the Alexandria database"}, "values": {"filled_shells": {"Y 4d": {"electrons_per_atom": 2.1, "centre_eV": -3.54, "lower_mark_eV": -7.8, "upper_mark_eV": -0.9}, "Ir 5d": {"electrons_per_atom": 8.1, "centre_eV": -3.32, "lower_mark_eV": -5.8, "upper_mark_eV": -1.5}, "Sn 5s": {"electrons_per_atom": 1.4, "centre_eV": -8.5, "lower_mark_eV": -10.1, "upper_mark_eV": -4.0}, "Sn 5p": {"electrons_per_atom": 2.7, "centre_eV": -4.19, "lower_mark_eV": -7.1, "upper_mark_eV": -1.5}, "Si 3p": {"electrons_per_atom": 2.7, "centre_eV": -5.21, "lower_mark_eV": -7.5, "upper_mark_eV": -1.9}}, "states_at_the_fermi_level_per_eV_per_atom": 0.28, "mean_states_per_eV_per_atom_in_ranges_from_the_fermi_level": {"−1.5 to 0 eV": 0.42, "−0.3 to 0 eV": 0.31, "0 to 0.3 eV": 0.27, "0 to 1.5 eV": 0.47}, "shares_at_the_fermi_level_percent": {"Ir 5d": 38, "Y 4d": 19, "Si 3p": 8, "Sn 5p": 5, "Sn 5s": 2, "the rest": 28}, "states_at_the_fermi_level_per_eV_per_atom_of_its_element": {"Y 4d": 0.26, "Ir 5d": 0.21, "Sn 5s": 0.062, "Sn 5p": 0.14, "Si 3p": 0.12}}, "ground_state": {"method": "r²SCAN", "program": "our DFT code", "energy_above_hull_meV_per_atom": 66, "magnetic_order": "none"}, "notes_on_the_results": {"notes": ["Within 1.5 eV of the Fermi level the density of states, per eV and atom and averaged over about 0.1 eV, is highest (1.04) at the lower end of that range. Within 1.5 eV of the Fermi level it is lowest (0.25) at −0.75 eV."]}, "run_times": {"this_property": ["Our DFT code, r²SCAN single point with density of states (20 atoms, 160 k-points, 882-point k-mesh for the density of states): 45 s on 16 vCPUs (Intel Xeon)."]}}